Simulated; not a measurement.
{"formula": "BaLaMgSbO6", "space_group": "F-43m", "property": "Mössbauer parameters", "of": {"nucleus": "121Sb"}, "method": {"name": "r²SCAN", "program": "dft", "known_error": "In our tests its isomer shifts missed 16 measured ones by 0.5 mm/s on average, and its quadrupole couplings missed 83 measured ones of various elements, three of them Sb's, by 10% in the median."}, "notes": ["The parameters are for atoms at rest. Velocities are for the γ ray of 37.13 keV.", "The isomer shift is against InSb, from the density at the nucleus by a straight line that is fitted to the measured shifts of 16 sites. In our tests that line put InSb itself at +0.47 mm/s, and not at zero. How well it ranks similar crystals hasn't been tested.", "The values leave out spin–orbit coupling.", "The remaining notes are on the crystal's structure and ground state.", "The gap in r²SCAN is typically 20 to 30% too narrow, by our tests."], "caution": "The crystal's structure or ground state is in some doubt; see the notes after the results.", "values": {"sites": {"Sb": {"isomer_shift_mm_per_s": 8.71, "quadrupole_coupling_mm_per_s": 0}}}, "structure": {"cell": {"a": 8.038}, "sites": [["Ba", "4a", 0, 0, 0], ["La", "4b", 0.5, 0.5, 0.5], ["Mg", "4c", 0.25, 0.25, 0.25], ["Sb", "4d", 0.75, 0.75, 0.75], ["O", "24g", 0.5048, 0.25, 0.25]], "relaxed_in": "r²SCAN", "starting_structure": "a calculated one from the Alexandria database"}, "ground_state": {"method": "r²SCAN", "program": "dft", "energy_above_hull_meV_per_atom": 50, "magnetic_order": "none"}, "notes_on_the_results": {"notes": ["By Löwdin's projections, Sb's valence shell holds 0.91 s and 1.82 p electrons. These counts move charge from anions to cations, so they compare only between sites with like neighbours, and to about 0.03 electron. In a few test crystals an s electron was worth about −19 mm/s of shift, and a p electron +1.", "The remaining notes are on the crystal's structure and ground state.", "The crystal lies 50 meV per atom above another structure of this formula, one from our own calculations in space group P2_1/m."]}, "run_times": {"this_property": ["r²SCAN single point with electric field gradients (10 atoms, 7×7×7 k-mesh): 11 s on 4 vCPUs (AMD EPYC).", "r²SCAN single point (10 atoms, 7×7×7 k-mesh): 10 s on 4 vCPUs (AMD EPYC).", "Together these used 84 vCPU-seconds."]}}